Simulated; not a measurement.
{"formula": "LaAu2Ga2Sn", "space_group": "P-3m1", "property": "electric field gradients and quadrupole couplings", "method": {"name": "r²SCAN", "program": "dft", "known_error": "These runs use's own PAW data, which differ from the ground state's."}, "notes": ["The gradients are for atoms at rest. Vzz is the tensor's principal value of largest size. A coupling is the size of eQVzz/h, for the isotope's tabulated quadrupole moment Q (Stone, IAEA, INDC(NDS)-0833, 2021).", "Spin–orbit coupling is left out, which can move the gradients at and beside Au and Sn. In our tests it moved some heavy elements' by next to nothing, and Bi's in Bi₂Se₃ by over half.", "The remaining notes are on the crystal's structure and ground state.", "r²SCAN puts grey tin, the reference for Sn, about 0.1 eV per atom too far below white tin, the metal (against the real difference in Mehl et al., arXiv:2010.07168). So a metal's formation energy can be about 0.1 eV too high for each Sn atom, as our fit to measured intermetallics also finds, with a wide scatter. That changes its energy above the hull only where elemental Sn is a competing phase."], "caution": "Some of these results are doubtful; see the notes after them.", "values": {"sites": {"La": {"Vzz_1e21_V_per_m2": 1.91, "asymmetry": 0.0, "isotope": "139La", "quadrupole_coupling_size_MHz": 9.5, "highest_NQR_line_MHz": 2.04}, "Au": {"Vzz_1e21_V_per_m2": 13.3, "asymmetry": 0.0, "Vzz_axis": "along c", "isotope": "197Au", "quadrupole_coupling_size_MHz": 175, "highest_NQR_line_MHz": 87.6}, "Ga": {"Vzz_1e21_V_per_m2": 7.57, "asymmetry": 0.0, "isotope": "69Ga", "quadrupole_coupling_size_MHz": 31.3, "highest_NQR_line_MHz": 15.6}, "Sn": {"Vzz_1e21_V_per_m2": -5.86, "asymmetry": 0.0}}}, "structure": {"cell": {"a": 4.537, "c": 7.312}, "sites": [["La", "1a", 0, 0, 0], ["Au", "2d", "1/3", "2/3", 0.2901], ["Ga", "2d", "1/3", "2/3", 0.748], ["Sn", "1b", 0, 0, 0.5]], "relaxed_in": "r²SCAN", "starting_structure": "a calculated one from the Alexandria database"}, "ground_state": {"method": "r²SCAN", "program": "dft", "energy_above_hull_meV_per_atom": 116, "magnetic_order": "none"}, "notes_on_the_results": {"notes": ["By Löwdin's projections in the DFT code, Au's d orbitals hold 9.58 electrons, and dxy + dx²−y² − (dxz + dyz)/2 − dz² is −0.07, with z along the axis of Vzz. These counts move charge from anions to cations, so they compare only between sites with like neighbours, and to about 0.03 electron. A positive imbalance makes Vzz more positive, but uneven p orbitals, which aren't counted, often outweigh it.", "The gradient at Au is less sure than the known error says. Those of linear gold(I) were 11 to 38% too small, and those of square-planar gold(III) up to 1.9 mm/s off, most of all where the measured one is near zero.", "At La, Ga and Sn, a coarser mesh of k-points may change the gradient by up to a quarter, or by 0.04 × 10²¹ V/m² where it is small."]}, "run_times": {"this_property": ["r²SCAN single point with electric field gradients (6 atoms, 3,564 k-points): 75 s on 4 vCPUs (Intel Xeon).", "r²SCAN single point with electric field gradients on a coarser k-mesh as a check (6 atoms, 1,728 k-points): 60 s on 4 vCPUs (Intel Xeon).", "r²SCAN single point (6 atoms, 847 k-points): 30 s on 4 vCPUs (Intel Xeon).", "Together these used 11 vCPU-minutes."]}}